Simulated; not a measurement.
{"subject": "Si with N on 1.85% of the Si sites (9.2×10²⁰ cm⁻³)", "series": ["Dopants on 1.85% of the Si sites of Si (9.2×10²⁰ cm⁻³)", "N in Si"], "host": {"name": "Si", "space_group": "Fd-3m", "conventional_vectors_ang": {"a": [5.444, 0.0, 0.0], "b": [0.0, 5.444, 0.0], "c": [0.0, 0.0, 5.444]}, "about": "Its lattice was relaxed beforehand in our DFT code, with r²SCAN.", "conduction_edge_at": "0.83 of the way from Γ to X", "valence_edge_at": "Γ"}, "cell": {"about": "One neutral dopant in a periodic cell with the undoped lattice, so the dopants form an ordered array, all of them substitutional, with no pairs, clusters or compensating defects. It doesn't show whether so much can be dissolved, or how much of it would be active in a real sample. In particular, one neutral dopant can't form a negative DX centre by taking another's electron.", "formula": "Si53N", "nearest_dopants_apart_ang": 11.5, "vectors_ang": [[0.0, 8.167, 8.167], [8.167, 0.0, 8.167], [8.167, 8.167, 0.0]]}, "structure": {"method": "r²SCAN in VASP 6.6.1 (our patched build), on a k-mesh of 3×3×3, through Γ, with our own optimiser. PBEsol first relaxed 6 starts with no symmetry in a cell of 64 atoms: the dopant on its site, with its neighbours moved out or in, with a bond broken in either of two ways, and shaken. r²SCAN then relaxed the lowest few there, each with the symmetry that it nearly had, and the best once more with no symmetry and a bond stretched. The lowest, and up to three others that might be lower at this concentration, were then relaxed in this cell. A form with less symmetry is taken only if it's lower by about 0.03 eV. In r²SCAN, a dopant whose valence differs from the replaced atom's began with a moment, and unless one is given lost it, or was lower without it. A hybrid's own relaxation, which wasn't run, might trap a carrier that this leaves free.", "site": "Si site, beside 4 Si", "point_group": "3m", "keeps_the_site's_symmetry": false, "dopant's_move_ang": 0.53, "bonds_ang": ["Si 1.867", "Si 1.867", "Si 1.867", "Si 3.124"], "moment_bohr_magnetons": 0.93, "the_replaced_atom's_bonds_ang": ["Si 2.357", "Si 2.357", "Si 2.357", "Si 2.357"], "atoms_near_the_dopant_ang": ["N 0.000 0.000 0.000", "Si -0.914 1.347 0.914", "Si 1.347 -0.914 0.914", "Si -0.914 -0.914 -1.347", "Si 1.803 1.803 -1.804", "Si -2.398 -2.398 -0.267", "Si 0.267 -2.398 2.398", "Si -2.398 0.267 2.398", "Si 0.307 2.930 2.342", "Si -2.342 2.930 -0.307", "Si 2.930 0.307 2.342", "Si -2.342 0.307 -2.930", "Si 0.307 -2.343 -2.930", "Si 2.930 -2.343 -0.307", "Si -1.085 -1.085 3.809", "Si -3.809 -1.085 1.085", "Si -1.085 -3.809 1.085"], "other_forms": [{"energy_over_it_eV": 0.08, "site": "Si site, beside 4 Si", "point_group": "-43m", "keeps_the_site's_symmetry": true, "dopant's_move_ang": 0.0, "bonds_ang": ["Si 2.065", "Si 2.065", "Si 2.065", "Si 2.065"]}], "notes": ["Another site or form lies close, and the other methods might prefer it."]}, "lattice_strain": {"method": "r²SCAN in VASP 6.6.1 (our patched build): the doped cell's stress, less the undoped cell's and corrected for the plane waves' cutoff and the forces left on its atoms, over the host's stiffness. This is the strain that would free the cell, to first order, averaged over the dopant's orientations. It includes the free carriers' own effect. The bands below are at the undoped lattice, and the gap's further change is the undoped host's under this strain, in r²SCAN.", "known_error": "Against measured lattices, for 17 dopants in Si, Ge, diamond, GaAs, GaSb and two oxides, the median error in the strain over the dopants' density was 0.25 Å³, or 9%, with every sign right, which passed our check. In those oxides, Nb's in SrTiO₃ was 1% too large, and Sn's in In₂O₃ 37% too small. It has no layered host.", "mean_linear_strain_percent": -0.516, "linear_strain_over_the_dopants'_density_ang3": -5.62, "gap's_further_change_eV": -0.026}, "bands": {"method": "Each method is a self-consistent run in VASP 6.6.1 (our patched build) on the structure above, with a Gaussian smearing of 0.08 eV and no spin–orbit coupling. Our own script unfolds its orbitals by projecting them on the host's Bloch states. A doped cell's band edge is where most of the weight of the host's edge state has gone, so the dopant's own states may lie in the gap beyond it. Where the dopant splits degenerate states, an edge or valley is the mean of those that fold onto one k-point of the cell. Changes are from the same cell with no dopant, and an edge's own shift is against the mean potential at the cores of the host's atoms beyond the dopant's neighbours. A share on an atom is that of the weight within all the atoms' spheres. Carriers count as free where over half of their orbital (or 35%, if that gives a whole number of them) lies on the host's few states nearest the edge, or nearly all on its nearest dozen, and the edge itself holds some. Two filled orbitals that share one such state evenly count as one. The plane waves reach 430 eV, with the PAW files N_GW and Si_GW. Levels are from the doped cell's valence edge, and their ranges are over the k-points that were run. The dopant's own are the states with over a quarter of their weight on it, within the energies that were looked at.", "known_error": "Which of a dopant's carriers are bound, and its own levels, weren't checked against measurements, and one dopant in a cell can't be a mixture of charge states. Mo on 6.25% of In₂O₃'s In sites has no free electrons here in HSE06, though measured Mo-doped films have 2 to 5×10²⁰ cm⁻³. In our tests on F in ZnO and Al in Si, a cutoff of 620 eV with finer grids moved the meta-GGAs' change of gap, Fermi level and mass by at most 1%. For Al in 54 atoms of Si, a finer k-mesh moved HSE06's by 3%, 1% and under 1%. The array's shape matters. For 147 dopants in two shapes of cell, scaled to one concentration, r²SCAN's change of gap differed by a median of 0.012 eV (28% of it), and for one in ten by over 0.04 eV, or more than its own size.", "HSE06, a screened hybrid": {"k_mesh": "2×2×2, through Γ", "spin": "It was started with a moment, and the array's moments are all parallel. An edge's level is the two spins' mean.", "outcome": "It gives no free carriers.", "moment_bohr_magnetons": {"cell": 0.99, "in_the_dopant's_sphere": 0.06, "in_its_neighbours'": 0.24}, "undoped_gap_eV": 1.149, "gap_change_eV": 0.035, "conduction_edge": {"shift_eV": 0.009, "weight_kept_percent": 75, "on_the_dopant_percent": 2.1, "split_in_the_majority_spin_between": [{"shift_eV": -0.034, "weight_percent": 75}, {"shift_eV": 0.421, "weight_percent": 16}], "minority_spin_over_majority_eV": 0.087}, "valence_edge": {"shift_eV": -0.026, "weight_kept_percent": 90, "on_the_dopant_percent": 1.9, "split_in_the_minority_spin_between": [{"shift_eV": -0.049, "weight_percent": 61}, {"shift_eV": 0.017, "weight_percent": 28}], "minority_spin_over_majority_eV": -0.005}, "gap_between_the_cell's_filled_and_empty_bands_at_the_k_points_run_eV": 0.225, "impurity_bands_in_the_gap": [{"spin": "majority", "range_at_its_few_k_points_eV": [-0.07, 0.25], "on_the_dopant_percent": 12, "on_its_neighbours_percent": 37, "can_hold_electrons": 1}, {"spin": "minority", "range_at_its_few_k_points_eV": [0.47, 1.32], "on_the_dopant_percent": 10, "on_its_neighbours_percent": 32, "can_hold_electrons": 1}], "energies_looked_at_eV": [-1.1, 2.7], "notes": ["The cell's own gap is narrower than that between these edges, since other states lie between them.", "Its k-mesh is too coarse to give a wide band's mean level or filling, and may part one such band into several entries."]}, "r²SCAN, a meta-GGA": {"k_mesh": "6×6×6, through Γ", "spin": "It was started with a moment, and the array's moments are all parallel. An edge's level is the two spins' mean.", "outcome": "It gives no free carriers.", "moment_bohr_magnetons": {"cell": 0.97, "in_the_dopant's_sphere": 0.07, "in_its_neighbours'": 0.23}, "undoped_gap_eV": 0.779, "gap_change_eV": 0.042, "conduction_edge": {"shift_eV": 0.005, "weight_kept_percent": 73, "on_the_dopant_percent": 2.0, "split_in_the_majority_spin_between": [{"shift_eV": -0.039, "weight_percent": 73}, {"shift_eV": 0.397, "weight_percent": 18}], "minority_spin_over_majority_eV": 0.087}, "valence_edge": {"shift_eV": -0.037, "weight_kept_percent": 79, "on_the_dopant_percent": 2.4, "split_in_the_minority_spin_between": [{"shift_eV": -0.041, "weight_percent": 79}, {"shift_eV": 0.072, "weight_percent": 10}], "minority_spin_over_majority_eV": -0.007}, "gap_between_the_cell's_filled_and_empty_bands_at_the_k_points_run_eV": -0.07, "impurity_bands_in_the_gap": [{"spin": "minority", "mean_eV": 0.73, "range_eV": [0.11, 1.02], "filled_percent": 2, "on_the_dopant_percent": 14, "on_its_neighbours_percent": 36, "can_hold_electrons": 1}], "energies_looked_at_eV": [-1.0, 2.3], "notes": ["The cell's own gap is negative, as its filled and empty bands overlap."]}, "TASK, a meta-GGA made for band gaps": {"k_mesh": "6×6×6, through Γ", "spin": "It was started with a moment, and the array's moments are all parallel. An edge's level is the two spins' mean.", "outcome": "It gives no free carriers.", "moment_bohr_magnetons": {"cell": 1.0, "in_the_dopant's_sphere": 0.06, "in_its_neighbours'": 0.28}, "undoped_gap_eV": 1.024, "gap_change_eV": 0.042, "conduction_edge": {"shift_eV": 0.004, "weight_kept_percent": 70, "on_the_dopant_percent": 2.3, "split_in_the_majority_spin_between": [{"shift_eV": -0.055, "weight_percent": 70}, {"shift_eV": 0.382, "weight_percent": 21}], "minority_spin_over_majority_eV": 0.119}, "valence_edge": {"shift_eV": -0.037, "weight_kept_percent": 88, "on_the_dopant_percent": 2.1, "split_in_the_minority_spin_between": [{"shift_eV": -0.057, "weight_percent": 61}, {"shift_eV": 0.002, "weight_percent": 27}], "minority_spin_over_majority_eV": -0.003}, "gap_between_the_cell's_filled_and_empty_bands_at_the_k_points_run_eV": 0.177, "impurity_bands_in_the_gap": [{"spin": "minority", "mean_eV": 0.99, "range_eV": [0.34, 1.29], "filled_percent": 0, "on_the_dopant_percent": 13, "on_its_neighbours_percent": 35, "can_hold_electrons": 1}], "energies_looked_at_eV": [-1.1, 2.7], "notes": ["The cell's own gap is narrower than that between these edges, since other states lie between them."]}, "LAK, a meta-GGA made for gaps and bonding": {"k_mesh": "6×6×6, through Γ", "spin": "It was started with a moment, and the array's moments are all parallel. An edge's level is the two spins' mean.", "outcome": "It gives no free carriers.", "moment_bohr_magnetons": {"cell": 1.0, "in_the_dopant's_sphere": 0.07, "in_its_neighbours'": 0.26}, "undoped_gap_eV": 1.136, "gap_change_eV": 0.014, "conduction_edge": {"shift_eV": -0.008, "weight_kept_percent": 64, "on_the_dopant_percent": 2.7, "split_in_the_majority_spin_between": [{"shift_eV": -0.071, "weight_percent": 64}, {"shift_eV": 0.326, "weight_percent": 26}], "minority_spin_over_majority_eV": 0.127}, "valence_edge": {"shift_eV": -0.022, "weight_kept_percent": 89, "on_the_dopant_percent": 2.0, "split_in_the_majority_spin_between": [{"shift_eV": -0.058, "weight_percent": 61}, {"shift_eV": 0.057, "weight_percent": 29}], "minority_spin_over_majority_eV": -0.001}, "gap_between_the_cell's_filled_and_empty_bands_at_the_k_points_run_eV": 0.183, "impurity_bands_in_the_gap": [{"spin": "majority", "mean_eV": 0.08, "range_eV": [-0.1, 0.26], "filled_percent": 100, "on_the_dopant_percent": 15, "on_its_neighbours_percent": 38, "can_hold_electrons": 1}, {"spin": "minority", "mean_eV": 1.08, "range_eV": [0.44, 1.39], "filled_percent": 0, "on_the_dopant_percent": 13, "on_its_neighbours_percent": 35, "can_hold_electrons": 1}], "energies_looked_at_eV": [-1.0, 2.7], "notes": ["The cell's own gap is narrower than that between these edges, since other states lie between them."]}, "agreement": "The methods agree on the number of free carriers. At the undoped lattice the gap widens in HSE06, r²SCAN, TASK and LAK."}, "run_times": ["PBEsol relaxation of a doped cell in VASP, 6 runs (64 atoms): 239 to 654 s each on 8 vCPUs (AMD EPYC, Intel Xeon).", "r²SCAN relaxation of a doped cell in VASP, 3 runs (54 to 64 atoms): 535 to 1,566 s each on 16 vCPUs (AMD EPYC, Intel Xeon).", "r²SCAN relaxation of a doped cell in VASP, 2 runs (64 atoms): 1,055 to 1,968 s each on 32 vCPUs (AMD EPYC).", "r²SCAN stress of the doped cell in VASP (54 atoms): 3,319 s on 32 vCPUs (AMD EPYC).", "r²SCAN stress of the undoped cell in VASP (54 atoms): 1,090 s on 16 vCPUs (AMD EPYC).", "r²SCAN bands of the doped cell in VASP (54 atoms): 2,101 s on 32 vCPUs (AMD EPYC).", "r²SCAN bands of the undoped cell in VASP (54 atoms): 517 s on 32 vCPUs (AMD EPYC).", "TASK bands of the doped cell in VASP (54 atoms): 1,658 s on 32 vCPUs (AMD EPYC).", "TASK bands of the undoped cell in VASP (54 atoms): 485 s on 32 vCPUs (AMD EPYC).", "LAK bands of the doped cell in VASP (54 atoms): 1,839 s on 32 vCPUs (Intel Xeon).", "LAK bands of the undoped cell in VASP (54 atoms): 703 s on 32 vCPUs (AMD EPYC).", "HSE06 bands of the doped cell in VASP (54 atoms): 5,198 s on 32 vCPUs (AMD EPYC).", "HSE06 bands of the undoped cell in VASP (54 atoms): 2,017 s on 32 vCPUs (AMD EPYC)."]}